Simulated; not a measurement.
{"formula": "TiAg", "space_group": "P4/nmm", "property": "relaxed structure and ground state", "method": {"name": "r²SCAN-L", "program": "VASP 6.6.1", "in_general": "The crystal is relaxed with density functional theory in VASP, a plane-wave PAW code, using r²SCAN-L, a meta-GGA functional that takes the density's Laplacian in place of the orbitals' kinetic energy, with spin. DFT starts from a learned potential's guess (PET-MAD or PET-OMat) where that lies near the starting structure, and from the starting structure too where the guess goes far. A few collinear magnetic orders are tried wherever a moment survives, and the relaxation keeps the starting symmetry unless such an order lowers it. All this is at 0 K, for perfectly ordered crystals, without zero-point energy, spin–orbit coupling, a Hubbard U or long-range dispersion forces. VASP gives the energies, forces and stresses, and our own optimiser moves the atoms and the cell, with the stress corrected for the finite cutoff. With moments it converges badly in VASP at these settings. In our tests on 16 small magnets a tenth of its runs failed, and only four crystals had a result after four or more hours on 16 CPUs. Four elements that it doesn't take here converged in it to energies that seem too low by over 0.1 eV per atom, and a compound could do the same.", "caveats": ["In our tests this functional took one or more elements, which it isn't run on, to energies that seem too low by over 0.1 eV per atom. A compound could do the same."]}, "values": {"volume_Å3_per_atom": 17.38, "density_g_per_cm3": 7.44, "formation_energy_eV_per_atom": -0.042, "band_gap_eV": 0.0, "magnetic_order": "none"}, "structure": {"origin_choice": 2, "cell": {"a": 2.909, "c": 8.216}, "sites": [["Ti", "2c", 0.25, 0.25, 0.1143], ["Ag", "2c", 0.25, 0.25, 0.6289]], "relaxed_in": "r²SCAN-L", "starting_structure": "a calculated one from the Materials Project", "before_relaxation": {"space_group": "P4/nmm", "origin_choice": 2, "cell": {"a": 2.904, "c": 8.133}, "sites": [["Ti", "2c", 0.25, 0.25, 0.1165], ["Ag", "2c", 0.25, 0.25, 0.6267]]}}, "notes_on_the_results": {"notes": ["Relaxed TiAg: space group P4/nmm, 4 atoms in the primitive cell, 17.38 Å³ per atom, 7.44 g/cm³", "Neighbours: Ti has 8 Ti (4 at 2.79 and 4 at 2.91 Å) and 4 Ag at 2.95 Å [cuboctahedron]. Ag has 8 Ag (4 at 2.91 and 4 at 2.95 Å) and 4 Ti at 2.95 Å [cuboctahedron].", "Formation energy: −0.042 eV per atom, from hcp Ti (space group P6_3/mmc) and fcc Ag (space group Fm-3m).", "Magnetism: no moments. No lower state came from starting with parallel spins.", "Band gap (r²SCAN-L): none, so it is a metal. The density of states at the Fermi level, averaged over about 0.1 eV, is 0.39 per eV per atom."]}, "run_times": {"this_calculation": ["VASP, r²SCAN-L single point, 3 runs (4 atoms, light settings): from 75 s (324 k-points) to 3.4 min (324 k-points, spin-polarised) on 4 vCPUs (AMD EPYC), summing to 6.1 min.", "The learned potential PET-OMat, finite-difference Hessian to precondition DFT's relaxation, 2 runs (4 atoms): 8 to 11 s each on 4 vCPUs.", "VASP, r²SCAN-L relaxation (4 atoms, 294 k-points, 5 steps): 6.7 min on 4 vCPUs (Intel Xeon).", "VASP, r²SCAN-L relaxation (4 atoms, 1,568 k-points, 4 steps): 5.5 min on 16 vCPUs (Intel Xeon).", "VASP, r²SCAN-L single point with band energies (4 atoms, 600 k-points, bands at 164 k-points): 2.2 min on 16 vCPUs (AMD EPYC).", "Together these used 2.9 vCPU-hours."]}}